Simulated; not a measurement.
{"formula": "Mg2TiIr5Si2", "space_group": "P4/mbm", "property": "Bader charges", "method": {"name": "r²SCAN, with Bader's analysis of the density", "program": "our DFT code", "known_error": "In our tests on over 100 crystals, our DFT code's and VASP's mean charges of an element differed by 0.01 e in the median, and by about 0.3 e at most, in perchlorates, where our DFT code's match a calculation with all the electrons."}, "notes": ["Sites are numbered by element in the order of the structure's list, and are given only where an element's atoms differ by 0.05 e or more.", "A Bader charge is not an oxidation state: in a salt it's usually smaller, and in an alloy it also counts how the atoms share the space.", "Our own script averages the atoms' charges, and gives any maximum of the density on a bond between two like atoms of a non-metal or metalloid to those atoms.", "Electrons between the atoms, as in an electride, count as an atom's unless the density has a maximum there.", "The values leave out spin–orbit coupling."], "structure": {"cell": {"a": 9.441, "c": 3.353}, "sites": [["Mg", "4g", 0.172, 0.672, 0], ["Ti", "2a", 0, 0, 0], ["Ir", "2c", 0, 0.5, 0.5], ["Ir", "8j", 0.0721, 0.2051, 0.5], ["Si", "4g", 0.3719, 0.8719, 0]], "relaxed_in": "r²SCAN", "starting_structure": "a calculated one from the Alexandria database"}, "values": {"mean_charges_e": {"Mg": 1.68, "Ti": 1.57, "Ir": -1.54, "Si": 1.4}, "charges_of_unlike_sites_e": {"Ir1": -1.68, "Ir2": -1.51}, "mean_basin_volumes_Å3": {"Mg": 5.4, "Ti": 9.0, "Ir": 22.6, "Si": 8.2}}, "ground_state": {"method": "r²SCAN", "program": "our DFT code", "energy_above_hull_meV_per_atom": 92, "magnetic_order": "none"}, "run_times": {"this_property": ["Our DFT code, r²SCAN single point with Bader charges (20 atoms, 288 k-points): 54 s on 16 vCPUs (Intel Xeon)."]}}